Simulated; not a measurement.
{"formula": "Fr2Pt3S4", "space_group": "Fmmm", "property": "electric field gradients and quadrupole couplings", "method": {"name": "r²SCAN+rVV10", "program": "dft", "known_error": "In our tests on 74 crystals, 83 quadrupole couplings of various elements lay typically 10% from the measured ones, and within 25% four times in five, though small ones can be far off."}, "notes": ["The gradients are for atoms at rest. Vzz is the tensor's principal value of largest size. A coupling is the size of eQVzz/h, for the isotope's tabulated quadrupole moment Q (Stone, IAEA, INDC(NDS)-0833, 2021). A site's number counts its element's sites in the structure's order.", "Spin–orbit coupling is left out, which can move the gradients at and beside Pt. In our tests it moved some heavy elements' by next to nothing, and Bi's in Bi₂Se₃ by over half.", "We haven't compared a gradient at Fr with measurement, so the known error doesn't cover it.", "The remaining notes are on the crystal's structure and ground state.", "Nearly all the compounds of Fr from which the hull is built are copies of like elements' compounds, so a missing competing phase is likelier than usual.", "The gap in r²SCAN+rVV10 is typically 20 to 30% too narrow, by our tests."], "caution": "Some of these results are doubtful; see the notes after them.", "structure": {"cell": {"a": 6.443, "b": 10.972, "c": 13.789}, "sites": [["Fr", "8i", 0, 0, 0.3436], ["Pt", "4a", 0, 0, 0], ["Pt", "8e", 0.25, 0.25, 0], ["S", "16m", 0, 0.1681, 0.1067]], "relaxed_in": "r²SCAN+rVV10", "starting_structure": "a guess, made by putting other elements into another crystal's structure, with its cell estimated from like compounds, by learned potentials and a fit to DFT's volumes"}, "values": {"sites": {"Fr": {"Vzz_1e21_V_per_m2": -13.0, "asymmetry": 0.06}, "Pt1": {"Vzz_1e21_V_per_m2": null}, "Pt2": {"Vzz_1e21_V_per_m2": null}, "S": {"Vzz_1e21_V_per_m2": -4.01, "asymmetry": 0.11, "Vzz_axis": "along c", "isotope": "33S", "quadrupole_coupling_size_MHz": 6.73, "highest_NQR_line_MHz": 3.37}}}, "ground_state": {"method": "r²SCAN+rVV10", "program": "dft", "energy_above_hull_meV_per_atom": 0, "magnetic_order": "none"}, "notes_on_the_results": {"notes": ["In 10²¹ V/m², Vzz comes out as −10.0 (asymmetry 0.73) at Pt1 and −9.52 (asymmetry 0.65) at Pt2. That isn't given as a value, since it's what is left of large parts that cancel, on which our codes have disagreed.", "Among the atoms of S, Vzz lies along 2 different directions.", "By Löwdin's projections, S's p orbital along the axis of Vzz holds 1.59 electrons, and the two across it 1.52 each on average. These counts move charge from anions to cations, so they compare only between sites with like neighbours, and to about 0.03 electron. In our tests an imbalance of under 0.2 electron followed the gradient poorly."]}, "run_times": {"this_property": ["r²SCAN+rVV10 single point with electric field gradients (9 atoms, 192 k-points): 47 s on 4 vCPUs (Intel Xeon).", "r²SCAN+rVV10 single point (9 atoms, 192 k-points): 60 s on 4 vCPUs (Intel Xeon).", "Together these used 7.1 vCPU-minutes."]}}